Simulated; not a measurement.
{"formula": "Cs3PuO4(OH)2·3H2O", "space_group": "C2/c", "property": "electric field gradients and quadrupole couplings", "method": {"name": "r²SCAN+U (U = 1 eV on Pu)", "program": "dft", "known_error": "In our tests on 74 crystals, none a known magnet or with a U, 83 quadrupole couplings lay typically 10% from the measured ones, but small ones can be far off, and in four salts with nearly degenerate d orbitals Fe's Mössbauer splittings were mostly 1.6 to 3 times too large."}, "notes": ["The gradients are for atoms at rest. Vzz is the tensor's principal value of largest size. A coupling is the size of eQVzz/h, for the isotope's tabulated quadrupole moment Q (Stone, IAEA, INDC(NDS)-0833, 2021). A site's number counts its element's sites in the structure's order.", "Spin–orbit coupling is left out, which can move the gradients at and beside Pu. In our tests it moved some heavy elements' by next to nothing, and Bi's in Bi₂Se₃ by over half.", "The gradients are those of the magnetic state, whose order, uneven filling of the orbitals or slight distortion can give a site a gradient or an asymmetry that the structure's symmetry forbids. Where it makes a site's atoms differ, the largest is given. An NQR line leaves out the hyperfine field of that order, which would split it.", "Our tests had no ²H. Where water or a CH₃, NH₃ or NH₄ group turns, a measured coupling is an average, and can be far smaller.", "The remaining notes are on the crystal's structure and ground state.", "With spin–orbit coupling a gap in r²SCAN+U is usually too narrow, so it needn't be nearer the real one than the gap without.", "r²SCAN+U can choose the wrong magnetic order, or give one to a crystal that really has none."], "caution": "Some of these results are doubtful; see the notes after them.", "values": {"sites": {"Cs1": {"Vzz_1e21_V_per_m2": -2.77, "asymmetry": 0.68, "isotope": "133Cs", "quadrupole_coupling_size_MHz": 0.23, "highest_NQR_line_MHz": 0.047}, "Cs2": {"Vzz_1e21_V_per_m2": 2.2, "asymmetry": 0.78, "isotope": "133Cs", "quadrupole_coupling_size_MHz": 0.182, "highest_NQR_line_MHz": 0.037}, "Pu": {"Vzz_1e21_V_per_m2": null}, "O1": {"Vzz_1e21_V_per_m2": -11.6, "asymmetry": 0.8, "Vzz_axis": "at 90° to the line to its nearest atom, an H", "isotope": "17O", "quadrupole_coupling_size_MHz": 7.2, "highest_NQR_line_MHz": 1.97}, "O2": {"Vzz_1e21_V_per_m2": -13.2, "asymmetry": 0.91, "Vzz_axis": "at 90° to the line to its nearest atom, an H", "isotope": "17O", "quadrupole_coupling_size_MHz": 8.19, "highest_NQR_line_MHz": 2.2}, "O3": {"Vzz_1e21_V_per_m2": 12.0, "asymmetry": 0.27, "Vzz_axis": "towards a neighbouring H", "isotope": "17O", "quadrupole_coupling_size_MHz": 7.46, "highest_NQR_line_MHz": 2.21}, "O4": {"Vzz_1e21_V_per_m2": 5.83, "asymmetry": 0.75, "Vzz_axis": "towards a neighbouring Pu", "isotope": "17O", "quadrupole_coupling_size_MHz": 3.61, "highest_NQR_line_MHz": 0.995}, "O5": {"Vzz_1e21_V_per_m2": 5.79, "asymmetry": 0.65, "Vzz_axis": "towards a neighbouring Pu", "isotope": "17O", "quadrupole_coupling_size_MHz": 3.58, "highest_NQR_line_MHz": 1.0}, "H1": {"Vzz_1e21_V_per_m2": 2.76, "asymmetry": 0.15, "isotope": "2H", "quadrupole_coupling_size_MHz": 0.19, "highest_NQR_line_MHz": 0.15}, "H2": {"Vzz_1e21_V_per_m2": 2.66, "asymmetry": 0.16, "isotope": "2H", "quadrupole_coupling_size_MHz": 0.184, "highest_NQR_line_MHz": 0.145}, "H3": {"Vzz_1e21_V_per_m2": 4.25, "asymmetry": 0.02, "isotope": "2H", "quadrupole_coupling_size_MHz": 0.294, "highest_NQR_line_MHz": 0.222}, "H4": {"Vzz_1e21_V_per_m2": 3.85, "asymmetry": 0.1, "isotope": "2H", "quadrupole_coupling_size_MHz": 0.266, "highest_NQR_line_MHz": 0.206}}}, "structure": {"cell": {"a": 12.556, "b": 11.458, "c": 8.012, "beta": 92.01}, "sites": [["Cs", "4e", 0, 0.0643, 0.25], ["Cs", "8f", 0.1986, 0.4093, 0.4529], ["Pu", "4c", 0.25, 0.25, 0], ["O", "4e", 0, 0.5207, 0.25], ["O", "8f", 0.0717, 0.1831, 0.5827], ["O", "8f", 0.0779, 0.3423, -0.0063], ["O", "8f", 0.187, 0.1237, 0.8841], ["O", "8f", 0.2228, 0.1801, 0.2029], ["H", "8f", 0.0139, 0.2418, 0.5641], ["H", "8f", 0.0303, 0.426, 0.8383], ["H", "8f", 0.0593, 0.3843, 0.0932], ["H", "8f", 0.0973, 0.1872, 0.6985]], "relaxed_in": "r²SCAN+U (U = 1 eV on Pu)", "starting_structure": "a measured one from the Crystallography Open Database"}, "ground_state": {"method": "r²SCAN+U", "program": "dft", "energy_above_hull_meV_per_atom": 0, "magnetic_order": "ferromagnetic", "kind_of_order_is_decided_in_this_method": false}, "notes_on_the_results": {"notes": ["In 10²¹ V/m², Vzz comes out as −70.7 (asymmetry 0.35) at Pu. That isn't given as a value, since the f shell may be partly filled, and this calculation can't be relied on for which of its orbitals are filled.", "By Löwdin's projections, O1's p orbital along the axis of Vzz holds 1.89 electrons, and the two across it 1.58 each on average; O2's p orbital along the axis of Vzz holds 1.89 electrons, and the two across it 1.56 each on average; O3's p orbital along the axis of Vzz holds 1.48 electrons, and the two across it 1.77 each on average. These counts move charge from anions to cations, so they compare only between sites with like neighbours, and to about 0.03 electron. In our tests such counts followed large changes of a gradient, but not always those of about 10%.", "Where the asymmetry is near 1, Vzz's sign and axis say little.", "The remaining notes are on the crystal's structure and ground state.", "The ground state's moments on plutonium are the spins alone, without the orbital moments that spin–orbit coupling brings. The real moments on plutonium, and their order, may be quite different, or they may vanish.", "The magnetic order is undecided, since the lowest states are too close to rank with confidence.", "The electrons with a U may settle in several states, and this is the lowest that a search found in this cell."]}, "run_times": {"this_property": ["r²SCAN+U single point with electric field gradients (42 atoms, 80 k-points, spin-polarised): 63 s on 16 vCPUs (AMD EPYC).", "r²SCAN+U single point (42 atoms, 80 k-points, spin-polarised): 81 s on 16 vCPUs (AMD EPYC).", "Together these used 38 vCPU-minutes."]}}